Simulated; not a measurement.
{"property": "hyperfine couplings of a paramagnetic defect, as ESR and ENDOR would see them", "host": "α-Al₂O₃", "formula": "Al2O3", "defect": "Hf on a site of Al next to Hf on a site of Al", "symbol": "Hf_Al–Hf_Al", "charge": -1, "spin_S": "1/2", "method": "Every coupling is calculated by DFT, and not measured, in the plane-wave PAW program VASP 6.6.1 (a patched build), with the tensors as in Szász, Hornos, Marsman and Gali (Phys. Rev. B 88, 075202). Each is under its method's name: the screened hybrid HSE06; DD-PBE0, an unscreened hybrid with a share of 1/ε∞ = 0.322 of exact exchange (with ε∞ from r²SCAN in our DFT code); the meta-GGA r²SCAN; or the GGA PBEsol. With less exact exchange a trapped carrier tends to spread further. The cell has 190 sites, on r²SCAN's lattice from our DFT code, with the Γ point alone, a cutoff of 400 eV and the PAW files Al_GW, Hf_sv and O. The starting structure and the spin came from an earlier search over sites, shapes and spins, in r²SCAN and HSE06 in our DFT code. HSE06 relaxed it at that spin, aiming at forces under 0.05 eV/Å. Each method was then made self-consistent at that one structure and spin, from HSE06's orbitals. The contact term includes VASP's perturbative term for the core's polarisation at O, which VASP finds with a GGA's potential in every method. It leaves out the frozen core's polarisation at Al and Hf. No quadrupole coupling is given for Hf, as the field gradient there depends too much on the PAW file or on spin–orbit coupling. The calculation is scalar-relativistic, with no spin–orbit coupling, and so has no g shift and no orbital term. It has no vibrations either. Nuclear spins, moments and abundances are from EasySpin's table, after Stone (IAEA INDC(NDS)-0658 and 0650).", "lab_check": "Couplings of a host's own d metal, or of a guest like it, with spin in its d shell are hardly checked, and may be as poor as those of other transition metals. For transition-metal guests' own nuclei, the method missed its check against 28 measured couplings: HSE06's median error in a coupling's size was 39%, with 8 within 30%. DD-PBE0's was 39%, r²SCAN's 51% and PBEsol's 48%. Even the 16 d³ and d⁵ ions of V to Fe, which have little orbital moment, were all too small in size in HSE06, by 30 to 57%. The 5 d⁷ and d⁸ ions of Co, Ni and Cu, whose orbital term is left out, were all too large, by 15 to 216%. For nuclei other than transition-metal guests' own, the method passed its check against 73 measured couplings of 45 centres: HSE06's median error in a coupling's size was 7%, with 65 within 30%. DD-PBE0's was 7%, r²SCAN's 10% and PBEsol's 19%. HSE06's median error in 16 measured quadrupole couplings' sizes was 8%, and 58 of 71 centres had the point group of their source's model. Signs weren't checked, and many of the measured values were read from abstracts or from others' tables. Another 8 measured centres have no finished calculation.", "known_error": "In tests in HSE06 on a few centres, the largest coupling of the atom with the most spin changed by up to 7% in a cell twice as large (5 centres, in SiC, AlN, Si₃N₄ and HfO₂), by up to 3% with a higher cutoff and finer grids (9 centres), and by under 1% when relaxed further (10). In the first two of those tests, weaker couplings changed by up to 11% and 6%. All of those were at the Γ point. For five more centres in smaller cells of InGaZnO₄, In₂O₃ and ZnO, three of them at a mean-value point, the higher cutoff and finer grids changed none by over 4%. In narrower gaps the spin reaches further, and the errors are larger: for Se⁺ in Si, in PBEsol, 512 sites on a mesh changed the nearest Si's coupling by about 20%, and a weaker one by over a factor of two. Each PAW file was tested on a few small radicals or free ions, against all-electron X2C in PySCF in the same functional, with the coupling's operator by our own code. Each isotope below has VASP's error in a for the worst test with s-like spin, and for the worst with pure p or d spin, whose a comes from polarisation alone, where there was such a test. Those errors are percentages of the all-electron HSE06 value, and a positive one lies on the side away from zero. With p or d spin, much of r²SCAN's and PBEsol's difference from HSE06 in a is this error in the core's treatment, so b and the atoms' spins compare the functionals more fairly. The field gradients weren't tested in that way. Quadrupole couplings of B, Zn, Ga, Ge and In may be somewhat off. Searching 61 defects again, with three times the random moves, found a lower state at 7 of their 183 stable charges (4%).", "definitions": "Couplings are for H = S·A·I, with the state's whole spin S, and include the sign of the isotope's magnetic moment. The isotropic part a is the contact term. The axial part b is half of the dipolar principal value of largest size, so an axial tensor has a + 2b along its axis and a − b across it. At g = 2, 28.0 MHz splits a line by 1 mT. Vzz is the electric field gradient's principal value of largest size, and η is |Vxx − Vyy|/|Vzz|. In the methods other than HSE06, b and Vzz are from the principal values whose axes lie nearest to HSE06's. An atom's spin is the net spin, in electrons, of all the space that is nearer to it than to any other atom, so a vacancy's is shared among its neighbours. The parts by angular momentum are those within its PAW sphere, which misses much of a diffuse orbital and can take in some of a neighbour's. Places are in Å from the defect's middle. They and the axes are in the Cartesian frame of the primitive cell below. A small v is a vacancy.", "notes": ["Spin lies in the d shell of Hf. Except in high-spin d⁵ and octahedral d³, the missing orbital term can change its couplings by up to a factor of three, or even their sign.", "The quadrupole coupling of Al may be somewhat too small, through its PAW file."], "structure_in_HSE06": {"in_words": "One Hf lies on a 6-fold site of Al, with 6 O at 2.07 to 2.21 Å and 1 Hf at 2.55 Å. One Hf lies on a 6-fold site of Al, with 6 O at 2.07 to 2.21 Å and 1 Hf at 2.55 Å. Those two atoms are 2.55 Å apart.", "atoms_as_element_x_y_z_spin": ["Hf 0.01 -1.26 0.21 0.31", "Hf -0.01 1.26 -0.21 0.31", "O -1.86 1.48 -1.11 0.04", "O 1.86 -1.48 1.11 0.04", "O 0.88 -0.21 -1.40 0.05", "O -0.88 0.21 1.40 0.05", "O -1.56 -1.48 -1.21 0.05", "O 1.56 1.48 1.21 0.05", "O 1.07 2.86 -1.16 0.01", "O -1.07 -2.86 1.16 0.01", "O 0.83 -2.73 -1.22 0.00", "O -0.83 2.73 1.22 0.00"]}, "spin_on_all_atoms_by_element": {"HSE06": {"Al": 0.04, "Hf": 0.63, "O": 0.33}, "DD-PBE0": {"Al": 0.04, "Hf": 0.63, "O": 0.33}, "r²SCAN": {"Al": 0.04, "Hf": 0.63, "O": 0.33}, "PBEsol": {"Al": 0.05, "Hf": 0.61, "O": 0.34}}, "isotopes": {"¹⁷⁷Hf": {"I": "7/2", "γ/2π_MHz/T": 1.728, "Q_barn": 3.37, "natural_abundance_percent": 18.6, "tests_on_radicals": {"with pure d spin": "none", "with s-like spin": {"all_electron_a_in_HSE06_MHz": 511, "VASP's_error_percent": {"HSE06": 10, "r²SCAN": 10, "PBEsol": 12}}, "VASP's_error_in_b_in_HSE06_percent": -7}}, "²⁷Al": {"I": "5/2", "γ/2π_MHz/T": 11.103, "Q_barn": 0.1466, "natural_abundance_percent": 100.0, "tests_on_radicals": {"with s-like spin": {"all_electron_a_in_HSE06_MHz": 640, "VASP's_error_percent": {"HSE06": -1, "r²SCAN": -5, "PBEsol": 0}}, "with pure p spin": {"all_electron_a_in_HSE06_MHz": -118, "VASP's_error_percent": {"HSE06": 4, "r²SCAN": 11, "PBEsol": -4}}, "VASP's_error_in_b_in_HSE06_percent": 0}}, "¹⁷O": {"I": "5/2", "γ/2π_MHz/T": -5.774, "Q_barn": -0.0256, "natural_abundance_percent": 0.038, "tests_on_radicals": {"with s-like spin": {"all_electron_a_in_HSE06_MHz": -275, "VASP's_error_percent": {"HSE06": 3, "r²SCAN": 15, "PBEsol": 6}}, "with pure p spin": {"all_electron_a_in_HSE06_MHz": -58.8, "VASP's_error_percent": {"HSE06": 5, "r²SCAN": 69, "PBEsol": 19}}, "VASP's_error_in_b_in_HSE06_percent": 2}}}, "about_the_shells": "No symmetry was imposed on the runs. The approximate point group has those of the crystal's operations that keep the nearby atoms within 0.07 Å (0.2 Å in a flexible network, if its bonds match), and the main spins and their couplings within 15%, in HSE06 or on a mesh if one was run. Spins and tensors are averaged over it, since the supercell and its k-point often have less symmetry than the defect. Where they split like nuclei by more than that, the group found is too low. A shell is the nuclei of one element that lie about as far from the defect's middle and whose principal values match within about 5% of the largest, by symmetry or by chance. Its values are their mean, and its place, neighbours and axis are those of one of them. Only the defect's own atoms, those with the most spin and the most strongly coupled are given, and none that lies nearly as close to the defect's image in the next cell. The values are for one frozen structure, whose spin can be gathered on fewer atoms than ESR finds. A real centre that hops or tunnels between like distortions shows their average, and one on another of the host's sites may differ.", "approximate_point_group": "Ci", "shells": [{"nucleus": "¹⁷⁷Hf", "count": 2, "role": "the defect's own and the one with the most spin in HSE06", "place_Å": "0.01 -1.26 0.21", "neighbours": "6 O at 2.07 to 2.21 Å", "spin_on_each_atom": {"HSE06": 0.314, "DD-PBE0": 0.315, "r²SCAN": 0.313, "PBEsol": 0.306}, "spin_in_its_sphere_in_HSE06": {"s": 0.003, "p": 0.004, "d": 0.271}, "isotropic_a_MHz": {"HSE06": 15.3, "DD-PBE0": 14.5, "r²SCAN": 20.0}, "axial_b_MHz": {"HSE06": -8.75, "DD-PBE0": -8.71, "r²SCAN": -7.47, "PBEsol": -9.63}, "principal_values_in_HSE06_MHz": [30.8, 17.3, -2.23], "axis_of_b_in_HSE06": "-0.52 0.10 0.85"}, {"nucleus": "²⁷Al", "count": 2, "place_Å": "-2.49 0.00 2.02", "from_the_nearest_atom_with_the_most_spin_Å": 3.34, "neighbours": "6 O at 1.74 to 2.05 Å", "spin_on_each_atom": {"HSE06": 0.003, "DD-PBE0": 0.003, "r²SCAN": 0.004, "PBEsol": 0.004}, "spin_in_its_sphere_in_HSE06": {"s": 0.002, "p": 0.002, "d": 0.001}, "isotropic_a_MHz": {"HSE06": 20.7, "DD-PBE0": 20.2, "r²SCAN": 21.1, "PBEsol": 22.7}, "axial_b_MHz": {"HSE06": 1.14, "DD-PBE0": 1.15, "r²SCAN": 1.16, "PBEsol": 1.14}, "principal_values_in_HSE06_MHz": [23.0, 19.6, 19.6], "axis_of_b_in_HSE06": "0.83 0.13 -0.54", "quadrupole_coupling_eQVzz/h_MHz": {"HSE06": -10.1, "DD-PBE0": -10.2, "r²SCAN": -9.78, "PBEsol": -9.66}, "η_in_HSE06": 0.26}, {"nucleus": "²⁷Al", "count": 2, "place_Å": "-2.41 -0.05 -1.95", "from_the_nearest_atom_with_the_most_spin_Å": 3.23, "neighbours": "6 O at 1.83 to 1.99 Å", "spin_on_each_atom": {"HSE06": 0.007, "DD-PBE0": 0.007, "r²SCAN": 0.006, "PBEsol": 0.008}, "spin_in_its_sphere_in_HSE06": {"s": 0.002, "p": -0.001, "d": 0.002}, "isotropic_a_MHz": {"HSE06": 20.2, "DD-PBE0": 18.8, "r²SCAN": 20.6, "PBEsol": 26.2}, "axial_b_MHz": {"HSE06": 0.43, "DD-PBE0": 0.41, "r²SCAN": 0.39, "PBEsol": 0.48}, "principal_values_in_HSE06_MHz": [21.1, 19.9, 19.6], "axis_of_b_in_HSE06": "0.78 0.04 0.62", "quadrupole_coupling_eQVzz/h_MHz": {"HSE06": -4.17, "DD-PBE0": -4.22, "r²SCAN": -4.0, "PBEsol": -3.98}, "η_in_HSE06": 0.46}, {"nucleus": "¹⁷O", "count": 2, "place_Å": "-1.56 -1.48 -1.21", "from_the_nearest_atom_with_the_most_spin_Å": 2.13, "neighbours": "3 Al at 1.83 to 2.11 Å and 1 Hf at 2.13 Å", "spin_on_each_atom": {"HSE06": 0.051, "DD-PBE0": 0.051, "r²SCAN": 0.052, "PBEsol": 0.05}, "spin_in_its_sphere_in_HSE06": {"s": 0.001, "p": 0.013}, "isotropic_a_MHz": {"HSE06": -5.1, "DD-PBE0": -5.49, "r²SCAN": -10.3, "PBEsol": -3.32}, "core's_part_of_a_in_HSE06_MHz": 2.47, "axial_b_MHz": {"HSE06": -4.24, "DD-PBE0": -4.28, "r²SCAN": -4.36, "PBEsol": -4.17}, "principal_values_in_HSE06_MHz": [-13.6, -1.12, -0.58], "axis_of_b_in_HSE06": "-0.02 1.00 0.03", "quadrupole_coupling_eQVzz/h_MHz": {"HSE06": 2.77, "DD-PBE0": 2.78, "r²SCAN": 2.67, "PBEsol": 2.59}, "η_in_HSE06": 0.61}, {"nucleus": "²⁷Al", "count": 2, "place_Å": "2.41 -2.74 2.40", "from_the_nearest_atom_with_the_most_spin_Å": 3.57, "neighbours": "6 O at 1.85 to 1.99 Å", "spin_on_each_atom": {"HSE06": 0.002, "DD-PBE0": 0.002, "r²SCAN": 0.002, "PBEsol": 0.002}, "spin_in_its_sphere_in_HSE06": {"s": 0.001, "p": 0.001}, "isotropic_a_MHz": {"HSE06": 9.13, "DD-PBE0": 8.7, "r²SCAN": 9.2, "PBEsol": 11.1}, "axial_b_MHz": {"HSE06": 0.58, "DD-PBE0": 0.58, "r²SCAN": 0.59, "PBEsol": 0.6}, "principal_values_in_HSE06_MHz": [10.3, 8.56, 8.54], "axis_of_b_in_HSE06": "0.47 -0.49 0.73", "quadrupole_coupling_eQVzz/h_MHz": {"HSE06": -4.13, "DD-PBE0": -4.18, "r²SCAN": -3.96, "PBEsol": -3.92}, "η_in_HSE06": 0.49}, {"nucleus": "²⁷Al", "count": 2, "place_Å": "2.42 2.79 0.23", "from_the_nearest_atom_with_the_most_spin_Å": 2.91, "neighbours": "6 O at 1.84 to 2.00 Å", "spin_on_each_atom": {"HSE06": 0.003, "DD-PBE0": 0.003, "r²SCAN": 0.003, "PBEsol": 0.004}, "spin_in_its_sphere_in_HSE06": {"s": 0.001, "d": 0.001}, "isotropic_a_MHz": {"HSE06": 9.11, "DD-PBE0": 8.63, "r²SCAN": 9.24, "PBEsol": 11.4}, "axial_b_MHz": {"HSE06": 0.39, "DD-PBE0": 0.39, "r²SCAN": 0.38, "PBEsol": 0.39}, "principal_values_in_HSE06_MHz": [9.88, 8.92, 8.53], "axis_of_b_in_HSE06": "0.69 0.66 -0.28", "quadrupole_coupling_eQVzz/h_MHz": {"HSE06": 2.73, "DD-PBE0": 2.76, "r²SCAN": 2.62, "PBEsol": 2.59}, "η_in_HSE06": 0.16}, {"nucleus": "¹⁷O", "count": 2, "place_Å": "-1.86 1.48 -1.11", "from_the_nearest_atom_with_the_most_spin_Å": 2.07, "neighbours": "3 Al at 1.83 to 1.97 Å and 1 Hf at 2.07 Å", "spin_on_each_atom": {"HSE06": 0.04, "DD-PBE0": 0.04, "r²SCAN": 0.041, "PBEsol": 0.041}, "spin_in_its_sphere_in_HSE06": {"p": 0.008}, "isotropic_a_MHz": {"HSE06": -1.29, "DD-PBE0": -1.51, "r²SCAN": -6.12, "PBEsol": 0.11}, "core's_part_of_a_in_HSE06_MHz": 1.69, "axial_b_MHz": {"HSE06": -3.11, "DD-PBE0": -3.12, "r²SCAN": -3.07, "PBEsol": -3.21}, "principal_values_in_HSE06_MHz": [-7.5, 1.92, 1.72], "axis_of_b_in_HSE06": "0.24 0.97 0.05", "quadrupole_coupling_eQVzz/h_MHz": {"HSE06": 2.66, "DD-PBE0": 2.66, "r²SCAN": 2.61, "PBEsol": 2.53}, "η_in_HSE06": 0.81}, {"nucleus": "¹⁷O", "count": 2, "place_Å": "-0.88 0.21 1.40", "from_the_nearest_atom_with_the_most_spin_Å": 2.09, "neighbours": "2 Al at 1.74 to 1.83 Å and 2 Hf at 2.09 to 2.11 Å", "spin_on_each_atom": {"HSE06": 0.054, "DD-PBE0": 0.055, "r²SCAN": 0.054, "PBEsol": 0.053}, "spin_in_its_sphere_in_HSE06": {"p": 0.014}, "isotropic_a_MHz": {"HSE06": 0.34, "DD-PBE0": 0.1, "r²SCAN": -4.46, "PBEsol": 1.71}, "core's_part_of_a_in_HSE06_MHz": 2.9, "axial_b_MHz": {"HSE06": -3.84, "DD-PBE0": -3.87, "r²SCAN": -3.92, "PBEsol": -3.86}, "principal_values_in_HSE06_MHz": [-7.34, 4.34, 4.03], "axis_of_b_in_HSE06": "0.87 0.13 0.48", "quadrupole_coupling_eQVzz/h_MHz": {"HSE06": -2.13, "DD-PBE0": -2.15, "r²SCAN": -2.11, "PBEsol": -2.01}, "η_in_HSE06": 0.54}], "agreement_between_methods": {"about": "Each is against HSE06. The overlap is 1 − Σ|s − s′|/Σ(|s| + |s′|) over all atoms, and is 1 where their spins are the same. The counts and the mean are over the shells above that have a principal value of 5 MHz or more in HSE06, and the mean is of the changes' sizes, in the principal value whose axis lies nearest to that of HSE06's largest.", "DD-PBE0": {"overlap_of_the_atoms'_spins": 1.0, "shells_with_the_same_sign_of_a": "8 of 8", "same_strongest_shell": true, "mean_change_in_the_largest_principal_value_percent": 4}, "r²SCAN": {"overlap_of_the_atoms'_spins": 0.99, "shells_with_the_same_sign_of_a": "7 of 8", "same_strongest_shell": true, "mean_change_in_the_largest_principal_value_percent": 23}, "PBEsol": {"overlap_of_the_atoms'_spins": 0.98, "shells_with_the_same_sign_of_a": "7 of 8", "same_strongest_shell": true, "mean_change_in_the_largest_principal_value_percent": 17}}, "host_crystal": {"space_group": "R-3c", "primitive_cell_Å": ["-4.7596 0.0000 0.0000", "2.3798 -4.1219 0.0000", "-2.3798 1.3740 4.3321"], "supercell_matrix": [[-2, -3, -1], [0, 2, -1], [3, 0, -1]], "nearest_image_Å": 12.7}, "run_times": ["a rough start in PBEsol or PBEsol+U, an HSE06 relaxation, and the couplings in HSE06 and then in the three other methods, in VASP (190 atoms): 7,814 s on 16 vCPUs (AMD EPYC)."]}